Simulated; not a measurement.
{"formula": "NaBiO3", "space_group": "R-3", "property": "an insulator's gap by GW with its levels iterated, and r²SCAN's screening held", "method": {"name": "evGW₀, starting from the crystal as relaxed in r²SCAN", "program": "VASP 6.6.1; our DFT code", "as_run": ["evGW₀, by VASP on top of our DFT code's G₀W₀, on the structure that r²SCAN relaxed in our DFT code, without spin–orbit coupling or phonons. The levels in G are iterated, while the orbitals and the screening stay r²SCAN's."], "by_quantity": ["band gap, least direct gap: evGW₀"], "in_general": "The quasiparticle levels are put back into the Green's function until they reproduce themselves, while the orbitals and the screening stay r²SCAN's. That suits s and p semiconductors, and fails where r²SCAN's bands are poor. Spin–orbit coupling and phonons are left out. On nine simple solids it missed measured gaps, with phonons' effect removed, by 0.1 eV on average and 0.4 at worst. Our DFT code calculates the first step and VASP the further cycles. Our own scripts extrapolate the first step in plane waves and k-points, add the cycles' change, and interpolate onto denser bands."}, "notes": ["evGW₀, by VASP on top of our DFT code's G₀W₀, on the structure that r²SCAN relaxed in our DFT code, without spin–orbit coupling or phonons. The levels in G are iterated, while the orbitals and the screening stay r²SCAN's."], "structure": {"cell": {"a": 5.586, "c": 15.893}, "sites": [["Na", "6c", 0, 0, 0.1388], ["Bi", "6c", 0, 0, 0.3433], ["O", "18f", 0.0169, 0.3869, 0.9254]], "relaxed_in": "r²SCAN", "starting_structure": "a measured one from the Crystallography Open Database"}, "values": {"band_gap_by_evGW₀_in_eV": 3.26, "least_direct_gap_by_evGW₀_in_eV": 3.41}, "notes_on_the_results": {"notes": ["Band gap by evGW₀: 3.26 eV, indirect, from a point near k = (0.53, −0.36, 0.22) to Γ. The least direct gap is 3.41 eV, at Γ. Here k is in the reciprocal axes of the conventional cell.", "Between the two edge states r²SCAN gives a gap of 1.72 eV, one step of GW from it gives 3.02 and evGW₀ gives 3.26.", "One step keeps only the share Z of the correction, 0.71 at the top and 0.78 at the bottom, and iterating the levels restores part of the rest.", "Convergence: the first step is our DFT code's, extrapolated in its k-mesh and basis, with a remainder that is fitted to higher cutoffs in small cells. What the cycles add to it is VASP's, on 16 k-points with the screening cut off at 100 eV. The numerical error is about ±0.08 eV, its largest part from the first step's extrapolations.", "Spin–orbit coupling widens r²SCAN's gap by 0.03 eV, which isn't included."], "on_the_method": {"caveats": ["The numerical error is about ±0.08 eV, its largest part from the first step's extrapolations."], "uncertainty_of_the_calculation": {"band gap": "0.08 eV"}}}, "run_times": {"this_calculation": ["Our DFT code, G₀W₀@r²SCAN quasiparticle energies with their ground state, 6 runs (10 atoms): from 6 s (4 k-points, 367 bands, 100 eV screening cutoff) to 22 s (4 k-points, 1,413 bands, 260 eV screening cutoff) on 4 vCPUs (Intel Xeon), summing to 80 s.", "Our DFT code, r²SCAN single point with band energies, 2 runs (10 atoms, 4×4×4 k-mesh): 4 s (bands at 8 k-points) and 5 s (bands at 2 k-points) on 4 vCPUs (Intel Xeon).", "Our DFT code, r²SCAN+SOC single point with band energies (10 atoms, 4×4×4 k-mesh, with a search for the band edges over many further k-points): 14 s on 16 vCPUs (AMD EPYC)."]}}